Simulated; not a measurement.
{"material": "Pm-3m LaMg(100) on Pm-3m BaNbO₃(100)", "family": "joints between two conductors", "design": {"substrate": "BaNbO3", "film": "LaMg", "fit": 1}, "method": "One abrupt interface between two stoichiometric slabs in vacuum, at 0 K, with the film strained to the substrate. Indices are on the axes of each space group's standard setting. Each crystal was relaxed beforehand in r²SCAN+rVV10 in VASP. The learned potential PET-MAD ranked its faces and endings, and with D3 chose the arrangement, and but for magnetic metals and some other magnets set the film's thinning and inner displacements and each slab's far face, which DFT holds as they are. r²SCAN+rVV10 in our DFT code (PAW, 480 eV, dipole correction) relaxed up to 6 Å on each side of the interface, and the same atoms of each slab alone, for up to three pairs of endings. The values are those of the pair with the highest work of separation less the cost of its two cuts, which is the potential's less what the bare slabs gain in DFT.", "check_against_measurements": {"summary": "The works were compared with published values for 30 pairs. The 6 pairs of solid elements, whose values rest on estimated surface energies, were 0.27 J/m² off (root mean square), but the 24 of a metal on a carbide, nitride or boride, mostly measured as liquid drops and then raised by 28% (the median by which the solid metals' calculated surface energies exceed their liquids' measured surface tensions), were 1.3 J/m² too high on average, and their differences hardly beat predicting none (1.15 against 1.26 J/m²). The work functions of 41 faces, nearly all of elements, were 0.31 eV off, and 0.11 eV too low on average. Works between other compounds, and the distance, are unchecked. About a fifth of the library was added after this comparison: most of its magnets, ordered alloys and semimetals, every crystal of over 24 atoms, and those with Pr, Nd or a noble gas.", "properties": {"work of separation": {"bar": "missed, with an error in a change of 1.18 J/m², against a bar of 0.45 and 1.44 for predicting no change", "least_change_taken_as_resolved": "1.45 J/m²"}, "contact potential": {"bar": "missed, with an error in a change of 0.41 eV, against a bar of 0.30 and 0.82 for predicting no change", "least_change_taken_as_resolved": "0.45 eV"}}}, "warnings": ["BaNbO₃ is taken to have no magnetic order, and so has no spin here, whether or not r²SCAN would give it a moment.", "Nothing tests how far the two crystals would react in time, or whether this interface could be grown. Other faces, endings or oxygen contents can give very different values."], "substrate": {"formula": "BaNbO3", "space_group": "Pm-3m", "lattice_lengths_A": [4.087, 4.087, 4.087], "face": "(100)", "cells_in_the_ending": 1, "outer_planes_before_relaxing": "NbO₂, BaO at 2.0 Å", "on_the_relaxed_bare_face": "each element's outermost atom lies at a depth of 0.0 Å for O, 0.1 Å for Nb and 2.0 Å for Ba", "bare_work_function_eV": 2.51}, "film": {"formula": "LaMg", "space_group": "Pm-3m", "lattice_lengths_A": [3.963, 3.963, 3.963], "face": "(100)", "cells_in_the_ending": 1, "outer_planes_before_relaxing": "La, Mg at 2.0 Å", "on_the_relaxed_bare_face": "each element's outermost atom lies at a depth of 0.0 Å for La and 1.8 Å for Mg", "note": "The lattice lengths are the unstrained crystal's, and the bare levels the strained film's.", "bare_work_function_eV": 2.54}, "fit": "1 cell of LaMg(100) on 1 of BaNbO₃(100), with [001] along [010], in 16.7 Å² and 21 atoms; the film is strained by +3.1% and +3.1% in the plane and −5.2% along its normal", "values": {"work_of_separation_J_per_m2": 3.0, "shortest_distance_across_A": 2.63, "contact_potential_eV": 0.03}, "standard_errors": {}, "definitions": {"work_of_separation_J_per_m2": "The energy to part the interface into two relaxed slabs, with the film still strained.", "shortest_distance_across_A": "The shortest distance between an atom of the substrate and one of the film.", "contact_potential_eV": "The film's work function less the substrate's, on the bare faces that join."}, "search": ["the learned potential PET-MAD, with D3's dispersion, relaxed 32 placings of 4 pairs of endings, and has a work of separation of 3.25 J/m² for this one", "BaNbO₃ ends, before relaxing and in one cell of its face, in NbO₂, BaO at 2.0 Å", "LaMg ends, before relaxing and in one cell of its face, in La, Mg at 2.0 Å"], "other_endings": [], "bonding": "shortest distance across 2.63 Å (La–O, the film's atom first); contacts within 1.17 times their covalent radii and 0.7 Å of both atoms' shortest: La–O 23.9 per nm² at 2.63 Å, La–Nb 23.9 per nm² at 3.33 Å", "structure": {"cell_A": [[4.087, 0.0, 0.0], [0.0, 4.087, 0.0], [0.0, 0.0, 34.56]], "symbols": "Ba O Nb O O Ba O Nb O O Ba O Nb O O Mg La Mg La Mg La", "substrate_atoms": 15, "positions_from_the_learned_potential_A": [[0.01, 4.09, 6.69], [2.04, 2.04, 6.6], [2.04, 2.04, 8.62], [4.09, 2.04, 8.61], [2.04, 4.08, 8.61], [4.08, 4.08, 10.7], [2.04, 2.04, 10.67], [2.04, 2.04, 12.74], [0.0, 2.04, 12.73], [2.05, 4.09, 12.73], [4.08, 0.0, 14.74], [2.04, 2.04, 14.78], [2.05, 2.04, 16.84], [0.0, 2.05, 16.85], [2.04, 4.09, 16.85], [2.05, 2.04, 27.96], [0.0, 0.0, 26.1], [2.05, 2.05, 24.22], [0.0, 0.0, 22.44], [2.05, 2.04, 20.4], [4.09, 0.0, 18.48]], "relaxed_positions_A": [[0.01, 4.09, 6.69], [2.04, 2.04, 6.6], [2.04, 2.04, 8.62], [4.09, 2.04, 8.61], [2.04, 4.08, 8.61], [4.08, 4.08, 10.7], [2.04, 2.04, 10.67], [2.04, 2.04, 12.73], [-0.0, 2.04, 12.71], [2.04, 4.09, 12.71], [4.09, -0.0, 14.7], [2.04, 2.04, 14.75], [2.04, 2.04, 16.84], [0.0, 2.04, 16.84], [2.04, 4.09, 16.84], [2.04, 2.04, 28.14], [-0.0, -0.0, 26.28], [2.04, 2.04, 24.4], [0.0, -0.0, 22.5], [2.04, 2.04, 20.48], [4.09, -0.0, 18.49]], "largest_force_eV_per_A": 0.028}, "run_times": ["structure search with the learned potential PET-MAD and D3 (21 atoms): 124 s on 16 vCPUs (AMD EPYC).", "r²SCAN+rVV10 relaxation of a slab in our DFT code, 3 runs (6 to 21 atoms): 42 to 179 s each on 16 vCPUs (AMD EPYC).", "r²SCAN+rVV10 single point of a slab in our DFT code, 3 runs (6 to 21 atoms): 12 to 51 s each on 16 vCPUs (AMD EPYC)."]}